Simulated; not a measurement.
{"formula": "TiSi2", "space_group": "Fddd", "property": "thermal expansion", "method": {"name": "the quasi-harmonic approximation to first order (Grüneisen's relation), by finite displacements in r²SCAN", "program": "The DFT code for the forces and stresses, with our own scripts for the phonons and their sums", "known_error": "In our test of r²SCAN on 24 metals, mostly elements, the mean coefficient near 300 K was typically 10% from the measured one, and nine in ten were within 27%, while along an axis r²SCAN and PBEsol differed by up to 7 × 10⁻⁶/K in seven metals, and by 17 in a layered one."}, "notes": ["The phonons are frozen waves at 3 special wavevectors, in supercells of up to 12 atoms, with the crystal pulled and pushed by up to 0.8%.", "The modes and the stiffness are kept as at 0 K, so above 300 K a real crystal's coefficient usually rises further than these do.", "The full quasi-harmonic approximation, which lets the crystal soften as it swells, is no surer than the first order. Here it takes each frequency as a straight line in the strain, which raised its value by 1 to 8% in our test on seven cubic crystals.", "In our test, a finer set of wavevectors typically moved the Grüneisen parameter of a group of modes by under 0.1, but by up to 0.4, and its mean frequency by up to 6%.", "In a metal the axes are much less sure than their mean.", "Left out are defects, melting and other changes of phase, and any anharmonicity beyond the modes' shift with strain.", "The electrons are smeared by 0.25 eV, which weakens any anomaly that comes from the Fermi surface.", "A mean coefficient is over the directions, and at one temperature unless a range is named. The bulk moduli are Reuss's bound. Those at 0 and 300 K are the static lattice's at those temperatures' volumes, so they have only the softening that comes from swelling. The modes are grouped by frequency, and their Grüneisen parameters are weighted by heat capacity. Those, the thermal pressures and any compliances are at the volume of 0 K with zero-point motion, and the mean coefficient is the thermal pressure over three times the modulus there.", "The remaining notes are on the crystal's structure and ground state.", "A real form can lie above another if it is made at high pressure or temperature. DFT can also misrank two forms, as r²SCAN puts rutile above anatase, and hcp Co above bcc."], "structure": {"origin_choice": 2, "cell": {"a": 4.779, "b": 8.24, "c": 8.514}, "sites": [["Ti", "8a", 0.125, 0.125, 0.125], ["Si", "16f", 0.125, 0.4624, 0.125]], "relaxed_in": "r²SCAN", "starting_structure": "a measured one from the Crystallography Open Database"}, "values": {"mean_linear_expansion_at_300_K_1e-6_per_K": 9.6, "expansion_by_axis_at_300_K_1e-6_per_K": {"a": 9.7, "b": 11.0, "c": 8.0}, "thermal_pressure_by_axis_at_300_K_MPa_per_K": {"a": 4.1, "b": 3.9, "c": 4.4}, "compliances_at_0_K_per_TPa": {"S11": 3.17, "S22": 3.13, "S33": 2.51, "S12": -0.15, "S13": -0.61, "S23": -0.14}, "mean_linear_expansion_by_temperature_1e-6_per_K": {"100 K": 3.5, "200 K": 8.0, "300 K": 9.6, "400 K": 10.2, "500 K": 10.6, "700 K": 10.9, "1000 K": 11.2, "1300 K": 11.3}, "mean_linear_expansion_from_300_to_1000_K_1e-6_per_K": 10.7, "fully_quasi_harmonic_expansion_at_300_K_1e-6_per_K": 10.0, "electrons_part_of_expansion_1e-6_per_K": 0.1, "mean_gruneisen_parameter_at_300_K": 1.61, "mean_frequency_by_third_of_the_modes_cm-1": {"lowest": 202, "middle": 285, "highest": 356}, "gruneisen_parameter_by_third_of_the_modes": {"lowest": 1.6, "middle": 1.7, "highest": 1.6}, "part_of_mean_expansion_by_third_of_the_modes_1e-6_per_K": {"lowest": 3.3, "middle": 3.3, "highest": 2.9}, "thermal_pressure_at_300_K_MPa_per_K": 4.1, "zero_point_swelling_percent_of_volume": 0.68, "volume_at_300_K_Å3_per_atom": 14.13, "density_at_300_K_g_per_cm3": 4.08, "static_bulk_modulus_GPa": 146, "bulk_modulus_at_0_K_GPa": 143, "bulk_modulus_at_300_K_GPa": 140, "heat_capacity_at_constant_pressure_at_300_K_J_per_K_mol_atoms": 21.9, "specific_heat_at_300_K_J_per_g_K": 0.631, "electrons_part_of_heat_capacity_J_per_K_mol_atoms": 0.2}, "measured": ["The measured bulk modulus is 148.9 GPa, at room temperature, from the elastic constants, on a single crystal (assessed by Ravindran et al., Journal of Applied Physics, 1998).", "Measured: density 4.04 g/cm³ (C54).", "Measured: density 4150 kg/m³ (orthorhombic).", "Measured: density 4.15 g/cm³ (orthorhombic, theoretical density).", "Measured: heat capacity 65.5 J/(mol K) (298.15 K).", "Measured: heat capacity 65.5 J/(mol K), or 21.8 J/(K·mol of atoms) (298.15 K).", "Measured: linear thermal expansion coefficient 10 10⁻⁶/K.", "Measured: linear thermal expansion coefficient 10.5 10⁻⁶/K (mean).", "Measured: linear thermal expansion coefficient 12.5 10⁻⁶/K.", "Measured: linear thermal expansion coefficient 10.5 10⁻⁶/K (293 to 1343 K).", "Measured: linear thermal expansion coefficient 10.4 10⁻⁶/K (orthorhombic).", "Measured: volume 14.14 Å³/atom (diffraction)."], "ground_state": {"method": "r²SCAN", "program": "dft", "energy_above_hull_meV_per_atom": 23, "magnetic_order": "none"}, "notes_on_the_results": {"notes": ["The wavevectors were chosen by the learned potentials PET-OMAD and PET-MAD, which give 10.8 and 11.7 × 10⁻⁶/K for the mean coefficient, on structures that the potentials relaxed and DFT didn't. In our tests such a set typically missed a denser one's mean coefficient by 1%, and one time in ten by 4%, and an axis by three times as much.", "No mode at these wavevectors has a negative Grüneisen parameter.", "In DFT the crystal passes our test of stability at the wavevectors that give these numbers, near the volume that zero-point motion gives it. It is stable throughout the zone in the learned potentials PET-OMAD, PET-MAD and PET-OMat, on structures that the potentials relaxed and DFT didn't.", "A separate calculation of its harmonic spectrum, by frozen waves, found no imaginary mode at its own wavevectors.", "The remaining notes are on the crystal's structure and ground state.", "The crystal lies 23 meV per atom above another structure of this formula, one from the Materials Project in space group Cmcm."]}, "run_times": {"this_property": ["The learned potential PET-OMAD, relaxation, and quasi-harmonic phonons in supercells (6-atom unit cell): 71 s on 4 vCPUs (Intel Xeon).", "The learned potential PET-MAD, relaxation, and quasi-harmonic phonons in supercells (6-atom unit cell): 2.1 min on 4 vCPUs (Intel Xeon).", "The learned potential PET-OMat, relaxation, and quasi-harmonic phonons in supercells (6-atom unit cell): 69 s on 4 vCPUs (Intel Xeon).", "r²SCAN single point (6 atoms, 1,080 k-points): 5 s on 4 vCPUs (AMD EPYC).", "r²SCAN single point, 107 runs: from 5 s (12 atoms, 168 k-points) to 28 s (6 atoms, 1,080 k-points) on 16 vCPUs, summing to 15 min.", "Together these used 4.3 vCPU-hours."]}}